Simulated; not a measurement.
{"formula": "Ba2Sc2Sb2As", "space_group": "I4/mmm", "property": "relaxed structure and formation energy", "method": {"name": "r²SCAN+rVV10", "program": "dft"}, "notes": ["A learned potential took the relaxation's first steps, and DFT finished it. No distortion of lower symmetry was looked for, except any that an order of spins or orbitals brings, so the crystal may be unstable against one.", "The values with spin–orbit coupling rest on a further run, with no atom moved. All the others leave it out.", "The hull is built from a list of measured and predicted phases of these elements, in the same method. Most of those were relaxed by a learned potential and then loosely by DFT, which in a few left the potential's cell as it was.", "In our tests the cohesive energies of 22 transition metals missed by 0.4 eV per atom on average, and a compound carries its elements' errors in proportion.", "The states at the Fermi level are averaged over about 0.1 eV.", "Our list of phases has no other structure of this formula, so none was compared."], "values": {"formation_energy_eV_per_atom": -1.233, "energy_above_hull_meV_per_atom": 95, "cohesive_energy_eV_per_atom": 4.31, "band_gap_eV": 0.0, "states_at_fermi_level_per_eV_per_atom": 0.84, "unenhanced_sommerfeld_coefficient_mJ_per_K2_per_mol_of_atoms": 1.98, "density_g_per_cm3": 5.06, "volume_Å3_per_atom": 32.02, "magnetic_order": "none", "formation_energy_with_spin_orbit_eV_per_atom": -1.233, "band_gap_with_spin_orbit_eV": 0.0, "states_at_fermi_level_with_spin_orbit_per_eV_per_atom": 0.84, "dimensions_of_bonding": 3, "is_polar": false, "nearest_neighbours_Å": {"Sc–As": 2.52, "Ba–As": 3.11, "Sc–Sb": 3.25}, "neighbours": {"Ba": "1 As at 3.11 Å and 5 Sb (1 at 3.66 and 4 at 3.72 Å)", "Sc": "2 As at 2.52 Å (180° apart), 4 Sb at 3.25 Å and 4 Sc at 3.56 Å", "Sb": "4 Sc at 3.25 Å and 5 Ba (1 at 3.66 and 4 at 3.72 Å)", "As": "4 Sc at 2.52 Å and 2 Ba at 3.11 Å [AsSc₄Ba₂ octahedron]"}, "lowest_mixture_of_other_formulas": [{"formula": "Ba3ScSb3", "space_group": "P2_1/c", "share_of_atoms": 0.333, "formation_energy_eV_per_atom": -1.267, "structure_is_from": "Alexandria"}, {"formula": "ScAs", "space_group": "Fm-3m", "share_of_atoms": 0.238, "formation_energy_eV_per_atom": -1.612, "structure_is_from": "the Materials Project"}, {"formula": "Ba3Sb2", "space_group": "Pnma", "share_of_atoms": 0.238, "formation_energy_eV_per_atom": -1.299, "structure_is_from": "our own calculations"}, {"formula": "Sc5Sb2As", "space_group": "Pnma", "share_of_atoms": 0.191, "formation_energy_eV_per_atom": -1.115, "structure_is_by_analogy": true}], "energy_above_that_mixture_meV_per_atom": 95}, "structure": {"cell": {"a": 5.041, "c": 17.636}, "sites": [["Ba", "4e", 0, 0, 0.1763], ["Sc", "4c", 0, 0.5, 0], ["Sb", "4e", 0, 0, 0.3837], ["As", "2a", 0, 0, 0]], "relaxed_in": "r²SCAN+rVV10", "before_relaxation": {"source": "a calculated one from the Alexandria database", "space_group": "I4/mmm", "cell": {"a": 5.082, "c": 17.803}, "sites": [["Ba", "4e", 0, 0, 0.1758], ["Sc", "4c", 0, 0.5, 0], ["Sb", "4e", 0, 0, 0.3847], ["As", "2a", 0, 0, 0]]}}, "notes_on_the_results": {"notes": ["The formation energy is relative to bcc Ba, hcp Sc (ferromagnetic in r²SCAN+rVV10, unlike the real metal; the moments lower that metal by about 40 meV per Sc atom), rhombohedral Sb and grey As.", "No lower state came from starting with parallel or opposed spins."], "on_the_method": {"known_error": "On compounds with a large volume per atom in our tests, it missed measured formation enthalpies by 0.06 eV per atom and volumes by 1.7% on average. Its competing phases and elements may have used any of our builds. Put on one zero, their energies agreed within 0.13 meV per atom in nine of ten, but about one magnetic run in fifty ended in another state."}}, "run_times": {"relaxation_and_ground_state": ["The learned potential PET-MAD, first guess at the structure, which DFT may not use (7 atoms): 16 s on 4 vCPUs (AMD EPYC).", "r²SCAN+rVV10 single point, 8 runs (7 atoms): from 5 s (147 k-points, light settings) to 34 s (75 k-points, spin-polarised) on 4 vCPUs, summing to 2.2 min.", "r²SCAN+rVV10 single point, 6 runs (14 atoms, 72 k-points, spin-polarised, light settings): 6 to 10 s each on 16 vCPUs, summing to 46 s.", "r²SCAN+rVV10 relaxation (7 atoms, 243 k-points, 5 steps): 8 s on 16 vCPUs (Intel Xeon).", "r²SCAN+rVV10 single point with band energies (7 atoms, 243 k-points, bands at 111 k-points): 6 s on 16 vCPUs (AMD EPYC).", "r²SCAN+rVV10 single point with density of states (7 atoms, 147 k-points, 1,176-point k-mesh for the density of states): 15 s on 16 vCPUs (Intel Xeon).", "r²SCAN+rVV10+SOC single point with density of states (7 atoms, 147 k-points, 1,176-point k-mesh for the density of states): 23 s on 16 vCPUs (AMD EPYC).", "Together these used 36 vCPU-minutes."]}}